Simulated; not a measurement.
{"formula": "Sr2YTaO6", "space_group": "P2_1/c", "property": "point defect", "of": {"defect": "Y vacancy"}, "method": {"name": "r²SCAN supercell at one k-point, searched from several starting structures in PBEsol, corrected for its size, and set against HSE06's band edges", "program": "VASP 6.6.1, with our DFT code for the band edges and the permittivity, and pydefect 0.10.1 for the correction", "known_error": "This sort of defect wasn't checked systematically, but donors' levels deeper than 0.1 eV were 0.4 eV from measured ones on average, and anion vacancies' 0.6 eV, and localised holes were up to 0.8 eV too deep; formation energies were 0.5 eV off for Schottky and Frenkel pairs, nearly all in halides, and a like calculation of neutral oxygen vacancies was 0.8 eV off."}, "notes": ["Charges from +3 to −3 were calculated, in a supercell of 80 atoms whose images lie 11.6 Å apart. There, at one mean-value k-point, away from Γ, VASP relaxed 55 defect structures with PBEsol, and then, with r²SCAN, the best at each charge that the defect held. A relaxation stops, often at its first step in the second functional, once it is predicted to gain under 4 meV more in the first or 8 meV in the second, and that gain is counted. One that runs out of steps may have up to 50 meV left. The size correction (after Kumagai and Oba) uses a static permittivity of 24 to 29 by axis.", "At a charge of −1 or above, the vacancy's holes can bond the anions around it in many ways. So further starting structures brought those anions together, or moved one towards the empty site. The most promising new structures, if any, were also relaxed in r²SCAN, and count where it finds them clearly lower. A still lower one isn't ruled out.", "The remaining notes are on the crystal's structure and ground state.", "In a wide-gap oxide of Ti, V, Nb, Ta, Mo or W, the gap in r²SCAN is typically 0 to 15% below the measured edge of absorption, by our tests."], "caution": "Some of these results are doubtful; see the notes after them.", "values": {"host_band_gap_eV": 5.47, "stable_charges": null, "transition_levels": [{"charges": "+3/+2", "above_valence_band_eV": 0.83, "below_conduction_band_eV": 4.65}, {"charges": "+2/+1", "above_valence_band_eV": 1.23, "below_conduction_band_eV": 4.25}, {"charges": "+1/0", "above_valence_band_eV": 1.38, "below_conduction_band_eV": 4.1}, {"charges": "0/-1", "above_valence_band_eV": null, "below_conduction_band_eV": null}, {"charges": "-1/-2", "above_valence_band_eV": null, "below_conduction_band_eV": null}, {"charges": "-2/-3", "above_valence_band_eV": 1.51, "below_conduction_band_eV": 3.97, "kind": "hole localised at the defect"}], "formation_energy_with_fermi_level_at_valence_band_top_eV": {"+3": null, "+2": null, "+1": 3.49, "0": 4.86, "-1": null, "-2": 7.66, "-3": 9.16}, "formation_energy_with_fermi_level_in_mid_gap_eV": 0.95, "growth_for_these_energies": {"favours_the_defect": "most", "chemical_potentials_from_elements_at_0_K_eV": {"Y": -8.48}, "in_equilibrium_with": ["O₂ gas at 1000 K and 1 bar", "solid Sr₄Ta₂O₉ from Alexandria"]}, "opposite_growth": {"chemical_potentials_from_elements_at_0_K_eV": {"Y": -1.87}, "in_equilibrium_with": ["elemental Ta", "solid SrO from the Materials Project", "solid SrY₂O₄ from the Materials Project"], "adds_to_formation_energy_eV": 6.61}, "unpaired_electrons": {"+3": 0, "+2": 1, "+1": 0, "0": 1, "-1": 0, "-2": 1, "-3": 0}, "capture_of_a_carrier": {"charge_before": -2, "captures": "electron", "zero_phonon_line_eV": 3.97, "relaxation_energy_eV": 1.5, "mean_phonon_energy_meV": 48, "huang_rhys_factor": 31.5, "classical_barrier_to_nonradiative_capture_eV": 1.01, "emission_peak_if_radiative_eV": 2.46, "emission_width_at_300_K_eV": 0.74}}, "structure": {"cell": {"a": 5.808, "b": 5.883, "c": 10.069, "beta": 125.03}, "sites": [["Sr", "4e", 0.258, 0.0362, 0.7497], ["Y", "2a", 0, 0, 0], ["Ta", "2d", 0.5, 0, 0.5], ["O", "4e", 0.1848, 0.0237, 0.2655], ["O", "4e", 0.2678, 0.6973, 0.041], ["O", "4e", 0.3502, 0.226, 0.0447]], "relaxed_in": "r²SCAN", "starting_structure": "a measured one from the Crystallography Open Database"}, "ground_state": {"method": "r²SCAN", "program": "our DFT code", "energy_above_hull_meV_per_atom": 0, "magnetic_order": "none"}, "notes_on_the_results": {"notes": ["Aligned by the mean electrostatic potential, HSE06's valence-band top lies 0.76 eV below r²SCAN's, and its conduction-band bottom 0.29 eV above r²SCAN's, whose gap is 4.42 eV with the supercell's settings. These values leave out spin–orbit coupling, which narrows the ground state's gap by 0.05 eV. Unless it is said below, a deep level stays put while those edges move, so its depth changes by that edge's shift.", "At the level (−2/−3) the hole is localised on a single O (one with 4 Sr and 1 Ta neighbours). Its energy is taken from the orbital that it empties, in the distorted cell with that orbital filled, since r²SCAN would spread it out, and moves with the valence-band top from r²SCAN to HSE06.", "At a charge of −3, its 6 nearest O (at first 2.24 Å away) move about 0.1 Å outwards. At a charge of 0, with one unpaired electron and 88% of the atoms' spin on two O, one O atom nearby moves 1.6 Å, and then has 1 O at 1.36 Å. At a charge of +1, one O atom nearby moves 2.0 Å, and then has 2 O at 1.47 to 1.50 Å. At a charge of +2, with one unpaired electron and 90% of the atoms' spin on three O, one O atom nearby moves 2.0 Å, and then has 2 O at 1.34 to 1.39 Å. At a charge of +3, one O atom nearby moves 1.5 Å towards the site, and then has 2 O at 1.40 to 1.70 Å, while one other O atom moves 1.4 Å towards the site, and 4 atoms have between them formed 2 O–O bonds of 1.40 Å. At a charge of −2 the defect has the localised hole. 69% of its orbital is on one O, with 19% on another O nearby. The first O's bond to Ta, of 1.90 Å, lengthens by 0.16 Å, and its 4 bonds to Sr, of 2.39 to 3.18 Å, lengthen by between 0.00 and 0.31 Å. The O moves 0.25 Å relative to those neighbours.", "At a charge of −2 the defect can capture an electron from the conduction-band bottom, which frees 3.97 eV. The atoms then move, and give 1.50 eV to phonons, so the emission peaks at 2.46 eV. Of that relaxation, 0.36 eV is the correction for the cell's size, mostly for the ions' polarisation beyond it. The motion and its forces are only those within the cell. By the forces that set off that motion, the phonons' mean energy is 48 meV, and so the Huang–Rhys factor is 31. That makes the band 0.63 eV wide at half its height in the cold, and 0.74 eV at 300 K. The two states' parabolas cross 1.0 eV up, which is the classical barrier to capture without light. Any error in HSE06's gap passes into these energies. Stiff modes rule the phonons' mean energy, so the Huang–Rhys factor is a lower bound. The electron is taken from its band's edge, though by this method it first traps itself in this crystal, by 0.22 eV, which would lower the zero-phonon line by as much. In our tests in GaN, this method's emission peaks were 0.15 to 0.9 eV too low.", "Where this defect's charge is +3, +2 or +1, an atom has left its site, or a carrier lies some way off, so the defect has no clear centre. The size correction's point charge is then put at whichever of several places, among the defect's parts, makes the correction largest. One point charge describes so extended a defect only roughly, so those energies and their levels are less sure.", "The closed shell at a charge of −1 came out unstable beside a stable open one, from whose structure it wasn't started. So a lower form or spin of it may have been missed, and its energy and levels aren't settled. With the Fermi level at the valence-band top, Ta on Y's site and a distant vacancy of Ta together may cost less, so there this vacancy may turn into such a pair. By this method a hole also traps itself in the perfect crystal, by 0.72 eV, so no more than the rest of its depth binds it to the defect.", "These numbers aren't settled, and are only for information. The charges that came out stable are +3, +2, +1, 0, −2 and −3. With the Fermi level at the valence-band top, the formation energy came out at 6.89 eV at a charge of −1. Counted from the valence-band top, the runs put the level (0/−2) at 1.40 eV.", "O₂ is taken as no richer than at 1000 K and 1 bar, and all else is at 0 K. With the Fermi level less than 2.42 eV below the conduction-band bottom its energy is below zero, so it would form until it had pushed the Fermi level back.", "By this method, the last hole at a charge of +3 is bound hardly more deeply, if at all, than one that traps itself in the perfect crystal, which gains 0.72 eV with its self-interaction avoided. So it may belong or pass to the host, and that charge may not be stable. The charge +1 is stable by only 0.07 eV, which is within this method's error, so it may not be stable at all. Its structure at a charge of −1 isn't described here, and may differ by bonds that are broken or made. Only the nearest neighbours are listed, so longer bonds may be left out. In such a compound of Ta, HSE06's gap may be too wide as well as too narrow, and the levels' depths err with it. The edges' error also passes into the formation energies of charged states, and of those with a shallow or localised carrier.", "At one or more charges, the potentials at the distant atoms, on which the correction for the supercell's size is aligned, disagree among themselves. So that correction is unusually uncertain there, and the values that it's likeliest to spoil aren't given."]}, "run_times": {"this_property": ["Our DFT code, r²SCAN single point (20 atoms, 36 k-points): 21 s on 4 vCPUs (Intel Xeon).", "Our DFT code, HSE06 single point with band energies (20 atoms, 24 k-points, bands at 4 k-points): 85 s on 16 vCPUs (AMD EPYC).", "Our DFT code, r²SCAN single point with band energies (20 atoms, 64 k-points, bands at 4 k-points): 37 s on 4 vCPUs (Intel Xeon).", "Our DFT code, r²SCAN DFPT Γ-point phonons, permittivity and Born charges with their ground state (20 atoms, 36 k-points, further k-points of its own for the field's response): 33 s on 16 vCPUs (AMD EPYC).", "pydefect, finite-size charge corrections, 66 runs: 2 to 3 s each on 4 vCPUs, summing to 2.5 min.", "Its runs, timed or not, include those on the perfect crystal, and any on an element, but not those behind its hull of competing phases."]}}